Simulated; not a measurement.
{"formula": "InTaOBr2Cl2", "space_group": "C2", "property": "orbital make-up of the electronic states", "method": {"name": "r²SCAN+rVV10, with Löwdin's projections of the states", "program": "our DFT code", "known_error": "In our tests on 61 crystals, our DFT code and VASP agreed within 0.05 eV on a centre and 1 point on a share nine times in ten, but another choice of orbitals often changes a share by 10 to 60% of itself, and typically moves a centre by 0.1 eV, or by 0.3 for an early metal's d and 0.7 for a metal's p."}, "notes": ["Our DFT code projects the states on free atoms' orbitals, made orthogonal by Löwdin's method, and our own script averages over energy, so counts and shares are approximate.", "A shell's centre is the mean energy of the middle 80% of its filled states, over all its element's atoms, and its marks are the means around their 10% and 90% points. Its count includes its share of the bonds, so a formally empty shell has one too.", "What a shell has below the lowest energy that is counted, as in the 2s bands of N, O and F, is left out, so its count can be short.", "Energies are from the valence-band top, and states are counted down to −12 eV, or −17 for In 5s. A shell may have gaps between its marks, so its centre is a mean and needn't be a level. Weight in a distant band can pull a mark far out, and the centre too.", "The shares of the highest filled and the lowest empty state are means over any states that are degenerate with them. Those within 0.3 eV can differ, since a flatter band nearby can outweigh that state.", "The rest of the states lies in shells that aren't named, such as most elements' outer s, or in no orbital, as between the atoms. Most metals' empty p shells aren't projected on, so their neighbours' counts and shares take in part of that weight.", "These states are calculated without spin–orbit coupling, which would split Br 4p, In 5p and Ta 5d.", "The remaining notes are on the crystal's structure and ground state.", "The gap of a halide in r²SCAN+rVV10 is typically 25 to 35% too narrow, by our tests."], "structure": {"cell": {"a": 12.564, "b": 3.868, "c": 7.585, "beta": 107.63}, "sites": [["In", "2a", 0, 0, 0], ["Ta", "2b", 0, 0.4896, 0.5], ["O", "2b", 0, 0.0119, 0.5], ["Br", "4c", 0.1531, 0.5185, 0.8102], ["Cl", "4c", 0.1358, 0.5198, 0.339]], "relaxed_in": "r²SCAN+rVV10", "starting_structure": "a calculated one from the Open Quantum Materials Database"}, "values": {"filled_shells": {"In 5s": {"electrons_per_atom": 1.9, "centre_eV": -2.12, "lower_mark_eV": -5.0, "upper_mark_eV": -0.2}, "In 5p": {"electrons_per_atom": 0.6, "centre_eV": -3.09, "lower_mark_eV": -4.7, "upper_mark_eV": -1.7}, "Ta 5d": {"electrons_per_atom": 2.7, "centre_eV": -4.21, "lower_mark_eV": -5.7, "upper_mark_eV": -2.2}, "O 2p": {"electrons_per_atom": 4.8, "centre_eV": -3.93, "lower_mark_eV": -6.2, "upper_mark_eV": -1.8}, "Br 4p": {"electrons_per_atom": 5.3, "centre_eV": -2.36, "lower_mark_eV": -4.3, "upper_mark_eV": -1.1}, "Cl 3p": {"electrons_per_atom": 5.3, "centre_eV": -2.99, "lower_mark_eV": -4.8, "upper_mark_eV": -1.6}}, "shares_within_0.3_eV_of_the_valence_band_top_percent": {"In 5s": 45, "Br 4p": 34, "Cl 3p": 17, "Ta 5d": 2, "O 2p": 1, "the rest": 1}, "shares_within_0.3_eV_of_the_conduction_band_bottom_percent": {"Ta 5d": 67, "In 5p": 18, "Cl 3p": 6, "Br 4p": 4, "In 5s": 2, "the rest": 3}, "shares_of_the_highest_filled_state_percent": {"In 5s": 41, "Br 4p": 35, "Cl 3p": 23, "O 2p": 1, "the rest": 1}, "shares_of_the_lowest_empty_state_percent": {"Ta 5d": 66, "In 5p": 25, "Cl 3p": 4, "Br 4p": 1, "the rest": 3}}, "ground_state": {"method": "r²SCAN+rVV10", "program": "our DFT code", "energy_above_hull_meV_per_atom": 35, "magnetic_order": "none"}, "run_times": {"this_property": ["Our DFT code, r²SCAN+rVV10 single point with density of states (7 atoms, 196 k-points, 1,800-point k-mesh for the density of states): 67 s on 16 vCPUs (Intel Xeon)."]}}